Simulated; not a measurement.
{"formula": "YAuS2", "space_group": "R-3m", "property": "point defect", "of": {"defect": "Au on Y's site"}, "method": {"name": "r²SCAN+rVV10 supercell at one k-point, searched from several starting structures in PBEsol, corrected for its size, and set against HSE06's band edges", "program": "VASP 6.6.1, with our DFT code for the band edges and the permittivity, and pydefect 0.10.1 for the correction"}, "notes": ["Charges from +2 to −4 were calculated, in a supercell of 48 atoms whose images lie 11.2 Å apart. There, at one mean-value k-point, away from Γ, VASP relaxed 25 defect structures with PBEsol, and then, with r²SCAN+rVV10, the best at each charge that the defect held. A relaxation stops, often at its first step in the second functional, once it is predicted to gain under 4 meV more in the first or 8 meV in the second, and that gain is counted. One that runs out of steps may have up to 50 meV left. The size correction (after Kumagai and Oba) uses a static permittivity of 9.0 to 10.0 by axis.", "Each charge's spin was chosen at a k-point that splits degenerate levels, and in PBEsol unless another came close there, so a higher one may be the true one. Only the nearest neighbours are listed, so longer bonds may be left out.", "The remaining notes are on the crystal's structure and ground state.", "The gap in r²SCAN+rVV10 is typically 20 to 30% too narrow, by our tests.", "With spin–orbit coupling a gap in r²SCAN+rVV10 is usually too narrow, so it needn't be nearer the real one than the gap without."], "caution": "Some of these results are doubtful; see the notes after them.", "values": {"stable_charges": null, "transition_levels": null, "formation_energy_with_fermi_level_at_valence_band_top_eV": null, "formation_energy_with_fermi_level_in_mid_gap_eV": null}, "structure": {"cell": {"a": 4.06, "c": 22.081}, "sites": [["Y", "3a", 0, 0, 0], ["Au", "3b", 0, 0, 0.5], ["S", "6c", 0, 0, 0.3968]], "relaxed_in": "r²SCAN+rVV10", "starting_structure": "a calculated one from the Alexandria database"}, "ground_state": {"method": "r²SCAN+rVV10", "program": "our DFT code", "energy_above_hull_meV_per_atom": 78, "magnetic_order": "none"}, "notes_on_the_results": {"notes": ["The band edges are HSE06's, by our DFT code, 2.8 eV apart. Aligned by the mean electrostatic potential, HSE06's valence-band top lies 0.41 eV below r²SCAN+rVV10's, and its conduction-band bottom 0.28 eV above r²SCAN+rVV10's, whose gap is 2.06 eV with the supercell's settings. These values leave out spin–orbit coupling, which narrows the ground state's gap by 0.18 eV. Unless it is said below, a deep level stays put while those edges move, so its depth changes by that edge's shift.", "The defect's levels aren't settled, since at a charge of −4 the whole cell rearranged. Started from the same rearrangement, the perfect supercell gains nothing that matters in PBEsol, so the rearrangement is the defect's own, and reaches too far for this cell.", "The study goes on without counting those runs of the defect, so none of the numbers below is settled. That leaves no calculated state at a charge of −4, though one there may be stable. It may lie far lower, so any formation energy below may be far too high, and any charge beyond those that were calculated is a guess. As the Fermi level rises through the gap, the defect's charge goes from +2 to +1, then 0, then −2. (+2/+1) lies 0.25 eV above the valence-band top and 2.51 eV below the conduction-band bottom. (+1/0) lies 0.47 eV above the valence-band top and 2.29 eV below the conduction-band bottom. (0/−2) lies 1.35 eV above the valence-band top and 1.40 eV below the conduction-band bottom. It takes more than one electron at once, but there the charge −1 lies 0.08 eV higher, so near that a negative U isn't shown.", "At a charge of −2, it has 2 S at 2.32 Å, where Y had 6 S at 2.73 Å (of which 4 S are now 3.18 to 4.14 Å away), and lies 1.7 Å off the site. At a charge of 0, it has 4 S at 2.42 Å, where Y had 6 S at 2.73 Å (of which 2 S are now 3.05 to 3.11 Å away). At a charge of +1, with one unpaired electron and 71% of the atoms' spin on one Au and two S, it has 6 S at 2.46 to 2.71 Å, where Y had 6 S at 2.73 Å. At a charge of +2, it has 6 S at 2.46 to 2.49 Å, where Y had 6 S at 2.73 Å.", "Formation energy, not settled: 1.14 eV with the Fermi level in mid-gap (0.47 eV at the valence-band top and −1.62 eV at the conduction-band bottom), under the conditions of growth that favour the defect most, with chemical potentials, counted from the elements at 0 K, of 0.00 eV for Au and −5.80 eV for Y, in equilibrium with elemental Au, solid AuS from our own calculations and solid Y₂S₃ from the Materials Project. Where the energy is below zero, the defect would form until it had moved the Fermi level. These energies put the crystal 78 meV per atom above its competing phases of other formulas, so it is taken as level with them, which narrows the chemical potentials' range or fixes them.", "At a charge of −1 the defect can capture a hole from the valence-band top, which frees 1.43 eV. Its luminescence isn't settled, since its levels aren't, so these numbers are only for information. The atoms then move, by 7.3 amu^½ Å in mass-weighted distance, and give 0.40 eV to phonons, so the emission peaks at 1.03 eV. Of that relaxation, 0.12 eV is the correction for the cell's size, mostly for the ions' polarisation beyond it. The motion and its forces are only those within the cell. By the forces that set off that motion, the phonons' mean energy is 22 meV, and so the Huang–Rhys factor is 18. That makes the band 0.22 eV wide at half its height in the cold, and 0.35 eV at 300 K. The two states' parabolas cross 0.66 eV up, which is the classical barrier to capture without light. Any error in HSE06's gap passes into these energies. This capture is at the level (0/−1), 1.43 eV above the valence-band top and 1.32 eV below the conduction-band bottom. That isn't among the levels above, since the state at a charge of −1 misses being stable by 0.08 eV where it comes nearest. In that state, with one unpaired electron and 38% of the atoms' spin on one Au, it has 6 S at 2.53 to 3.08 Å, where Y had 6 S at 2.73 Å.", "At a charge of −3 and −4 at least one starting structure didn't settle, or rearranged the whole cell, and is left out. Where Au has a partly filled d or f shell, its levels are less sure, since r²SCAN misplaces such a shell. That near the valence-band top, and at so high a charge, (+2/+1) may not lie in the gap at all, given the error of the correction for the cell's size.", "These further numbers aren't settled. A state at a charge of −4 isn't counted, since the whole cell rearranged. If it is counted, then by r²SCAN+rVV10's own states, at +2, +1, 0, −1, −2, −3 and −4, the uncounted state at a charge of −4 misses being stable by 0.04 eV.", "The remaining notes are on the crystal's structure and ground state.", "Another structure of this formula, one built by analogy with a form of YCuS₂, in space group Pnma, lies 37 meV per atom below the crystal."], "on_the_method": {"known_error": "This sort of defect wasn't checked systematically, but donors' levels deeper than 0.1 eV were 0.4 eV from measured ones on average, and anion vacancies' 0.6 eV; formation energies were 0.5 eV off for Schottky and Frenkel pairs, nearly all in halides, and a like calculation of neutral oxygen vacancies was 0.8 eV off."}}, "run_times": {"this_property": ["Our DFT code, r²SCAN single point, 2 runs (4 atoms): 4 s (100 k-points) and 7 s (400 k-points) on 4 vCPUs (AMD EPYC).", "Our DFT code, r²SCAN single point with band energies, 4 runs (4 atoms): from 5 s (100 k-points, bands at 18 k-points) to 7 s (196 k-points, bands at 4 k-points) on 4 vCPUs, summing to 24 s.", "Our DFT code, HSE06 single point with band energies (4 atoms, 100 k-points, bands at 4 k-points): 24 s on 16 vCPUs (Intel Xeon).", "Our DFT code, r²SCAN DFPT Γ-point phonons, permittivity and Born charges with their ground state (4 atoms, 196 k-points, further k-points of its own for the field's response): 47 s on 4 vCPUs (Intel Xeon).", "pydefect, finite-size charge corrections, 33 runs: 2 to 3 s each on 4 vCPUs (AMD EPYC), summing to 75 s.", "Its runs, timed or not, include those on the perfect crystal, and any on an element, but not those behind its hull of competing phases."]}}